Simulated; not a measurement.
{"material": "amorphous InGaZnO₄", "defect": "In vacancy", "method": "These results are calculated by density functional theory, in the hybrid HSE06 unless a key names another functional. The film is modelled by 6 periodic cells, with no surface, which were chosen from 8 for a low energy and a wide gap. First the learned potential PET-MAD-S 1.6 quenched them from the melt at about 60 K/ps, with springs to keep hot anions from pairing. r²SCAN then aged each by keeping whichever of over 100 local disturbances lowered it, and r²SCAN+rVV10 relaxed it to zero stress. Plain r²SCAN then relaxed its atoms once more. Each site is a random In atom of a cell. The film only relaxes about the defect, and isn't melted or annealed with it. The search can move the defect by a bond or more, and to another place at each charge. Our plane-wave PAW DFT code relaxed each charge at fixed volume and spin, first in r²SCAN (500 eV) from distorted starts and from the neighbouring charges' structures, and then in HSE06 (450 eV) from the best of those, at the k-point (¼, ¼, ¼), with Γ too for the band edges. Spin–orbit coupling and zero-point motion are left out. Charged cells have Kumagai and Oba's correction, and vertical levels that of Gake et al., both in our own code, with the film's dielectric constants from perturbation theory in r²SCAN, at Γ in one to three of its cells.", "known_error": "In our tests, mostly on vacancies, H and main-group guests in oxides and nitrides, a site's thermodynamic level in HSE06 moved by 0.05 eV in VASP at the same structures (root mean square), by 0.2 in a cell four times as large, and by 0.2 with 60% more starts, which moved a mean of six sites by 0.1. Most hardly moved, and a few by 1 eV or more. Those starts moved HSE06's vertical levels by 0.4 eV, and formation energies in both HSE06 and r²SCAN by 0.2, apart from two sites in Si₃N₄. Where we compared them, HSE06's gaps of such cells lay from about 1.5 eV under measured ones (SiO₂ and AlN) to about 1 over (Nb₂O₅), so whether a level near an edge is in a real film's gap isn't settled.", "check_against_measurements": "In HSE06, eleven vertical levels in amorphous oxides were 0.9 eV from measured absorption, photoemission and detrapping energies (root mean square), which misses our bar of 0.6, though an absorption also has the attraction that these leave out. The error in a change was 1.2 eV, against 2.1 for predicting none. HSE06's thermodynamic levels in two silicate glasses failed against redox potentials in melts: under 80% of pairs were in order, and changes were worse than predicting none. A melt compensates each charge and these cells don't, and the errors follow the defect's charge, by about 1 eV for each unit.", "definitions": "A level is the Fermi level at which two relaxed charges are equal in energy, whatever barrier lies between them. A vertical level keeps the atoms of its first charge, and has no attraction between electron and hole. Each method's edges are its own highest filled and lowest empty levels of the same cell with nothing added. They can be tail states, and they and the film's own traps can lie on the miscoordinated atoms that a fast quench leaves. U is the level at which a charge gains an electron less that at which it loses one. It is given only at sites where every carrier is on or beside the defect, so its mean needn't be the difference of the mean levels. A carrier counts as spread if under about half of it lies in a sphere of 15 atoms' volume. So small a cell can't hold a shallow, hydrogen-like state. A state with no unpaired electron is spin-restricted. Each method has its own state of each charge, which is the lowest that it found, except that one with a spread carrier has to be 0.7 eV lower to count, and one with a carrier trapped elsewhere 0.5 eV. Charges that weren't tried can be lower, as the film itself can trap further carriers. A bond is any contact within 0.45 Å of the covalent radii's sum that no third atom bridges at over 80°. Formation energies have the Fermi level at the method's own valence edge, and exchange atoms with tetragonal In. They leave out what the glass itself gained, where undoing the defect shows a gain. An atom's spin or share is that in its Voronoi cell.", "charges_tried": ["−1", "−2", "−3"], "site": "3 of 6", "place_angstrom": [10.08, 5.67, 8.34], "bonds_of_the_In_that_was_there_in_r2scan": "O at 2.07, O at 2.10, O at 2.10, O at 2.13, O at 2.15 Å", "the_host_cells_atoms_by_number_of_bonds_in_r2scan": {"Ga": {"4": 9, "5": 6}, "In": {"5": 5, "6": 10}, "O": {"3": 24, "4": 36}, "Zn": {"4": 10, "5": 5}}, "structure_before_relaxing_made_from_the_r2scan_host": {"lattice_angstrom": [[11.193, -0.262, -0.136], [-0.263, 10.803, -0.078], [-0.131, -0.079, 10.673]], "positions_angstrom": {"Ga1": [0.13, 7.38, 0.63], "Ga2": [2.57, 9.74, 6.59], "Ga3": [3.86, 1.04, 4.49], "Ga4": [5.54, 6.13, 0.78], "Ga5": [6.96, 1.76, 7.5], "Ga6": [9.32, 9.32, 11.38], "Ga7": [7.17, 3.53, 2.09], "Ga8": [4.3, 9.15, 3.38], "Ga9": [9.48, 0.46, 6.67], "Ga10": [1.56, 3.1, 3.45], "Ga11": [9.74, 8.74, 3.86], "Ga12": [3.21, 8.13, 0.65], "Ga13": [6.94, 7.1, 3.56], "Ga14": [5.36, 2.3, 10.32], "Ga15": [8.97, 8.47, 6.85], "In16": [2.09, 1.77, 6.79], "In17": [7.76, 2.2, 4.61], "In18": [4.68, 3.79, 7.03], "In19": [1.55, 6.71, 3.29], "In20": [4.29, 6.9, 5.77], "In21": [10.52, 3.91, 1.05], "In22": [4.56, 4.21, 3.6], "In23": [0.8, 10.43, 9.0], "In24": [3.47, 1.12, 1.37], "In25": [7.38, 5.16, 6.05], "In26": [1.71, 4.87, 6.41], "In27": [4.36, 10.01, 8.98], "In28": [6.05, 9.75, 5.97], "In29": [10.47, 2.58, 8.89], "O30": [6.67, 5.79, 10.16], "O31": [5.87, 8.57, 9.52], "O32": [6.16, 5.68, 4.44], "O33": [0.9, 1.2, 2.87], "O34": [2.98, 0.22, 8.07], "O35": [9.38, 7.53, 10.98], "O36": [10.04, 7.03, 6.79], "O37": [8.85, 4.21, 4.88], "O38": [2.71, 8.86, 9.72], "O39": [5.22, -0.16, 4.45], "O40": [5.42, 5.82, 7.2], "O41": [2.51, 4.77, 2.8], "O42": [8.6, 4.72, 1.95], "O43": [3.66, 4.84, 5.39], "O44": [9.15, 9.92, 8.02], "O45": [8.77, 7.16, 3.83], "O46": [5.62, 4.69, 1.85], "O47": [3.22, 7.77, 4.12], "O48": [0.42, 6.83, 9.6], "O49": [-0.2, 3.56, 3.12], "O50": [3.35, 2.34, 3.22], "O51": [8.77, 1.85, 7.92], "O52": [-0.13, 6.12, 1.99], "O53": [9.45, 4.27, 9.84], "O54": [0.45, 5.91, 4.91], "O55": [8.03, 5.49, 7.95], "O56": [7.86, 10.2, 0.2], "O57": [9.86, 1.55, 5.19], "O58": [4.2, 8.91, 6.79], "O59": [9.37, 9.59, 5.44], "O60": [5.9, 2.95, 8.68], "O61": [3.92, 3.08, 0.32], "O62": [7.15, 2.77, 0.35], "O63": [11.04, 4.04, 7.35], "O64": [5.83, 8.32, 4.36], "O65": [7.58, 0.6, 5.98], "O66": [0.3, 1.29, 7.91], "O67": [6.65, 3.17, 6.26], "O68": [9.58, 9.92, 2.47], "O69": [3.78, 6.37, 0.36], "O70": [10.19, 1.86, 0.18], "O71": [6.25, 0.13, 8.1], "O72": [2.97, 10.47, 2.74], "O73": [1.63, 8.0, 1.54], "O74": [8.46, 1.89, 2.61], "O75": [1.28, 3.08, 5.32], "O76": [-0.26, 9.97, 10.75], "O77": [1.03, 9.05, 7.35], "O78": [1.89, 1.07, 10.51], "O79": [2.33, 6.77, 6.89], "O80": [4.07, 2.02, 6.03], "O81": [2.71, 3.54, 7.93], "O82": [0.37, 8.59, 4.12], "O83": [4.63, 8.82, 1.57], "O84": [7.16, 8.22, 7.02], "O85": [6.14, 2.79, 3.45], "O86": [6.78, 7.31, 1.72], "O87": [5.08, 0.62, 0.07], "O88": [1.14, 3.99, 0.0], "O89": [2.34, 0.1, 5.33], "Zn90": [9.83, 5.36, 3.58], "Zn91": [2.28, 2.82, 9.67], "Zn92": [7.39, 9.79, 8.87], "Zn93": [10.49, 3.36, 5.53], "Zn94": [0.44, 1.03, 1.0], "Zn95": [2.74, 4.76, 0.84], "Zn96": [8.29, 6.26, 0.84], "Zn97": [6.44, 6.92, 8.48], "Zn98": [6.34, 9.05, 0.74], "Zn99": [7.48, 4.16, 9.4], "Zn100": [1.2, 10.24, 3.52], "Zn101": [8.39, 1.27, 0.77], "Zn102": [10.22, 1.29, 3.25], "Zn103": [0.48, 7.66, 5.94], "Zn104": [1.86, 7.53, 8.55]}}, "gap_in_hse06_ev": 2.7, "gap_in_r2scan_ev": 1.5, "levels": [{"charges": "−1/−2", "above_valence_edge_in_hse06_ev": 2.29, "below_conduction_edge_in_hse06_ev": 0.41, "above_valence_edge_in_r2scan_ev": 1.06}, {"charges": "−2/−3", "above_valence_edge_in_hse06_ev": 1.34, "below_conduction_edge_in_hse06_ev": 1.36, "above_valence_edge_in_r2scan_ev": 0.58}, {"charges": "−1/−3", "above_valence_edge_in_hse06_ev": 1.81, "below_conduction_edge_in_hse06_ev": 0.89, "above_valence_edge_in_r2scan_ev": 0.82}], "vertical_levels": [{"from_charge": "−2", "to_charge": "−3", "above_valence_edge_in_hse06_ev": 3.11, "below_conduction_edge_in_hse06_ev": -0.41, "notes_on_hse06": ["Here it lies within the conduction band."]}], "u_by_charge_in_hse06_ev": {"−2": -0.95}, "states_in_hse06": [{"charge": "−1", "unpaired_electrons": 0, "carriers": "on or beside the defect", "lowest_of_the_charges_tried_at_fermi_levels": "below 1.81 eV", "formation_energy_in_r2scan_ev": 8.05, "correction_included_in_hse06_ev": 0.37, "new_bonds_between_anions": ["O36–O55 at 1.45 Å"], "other_minima": [{"uncorrected_energy_over_this_in_hse06_ev": 0.17, "unpaired_electrons": 0}, {"uncorrected_energy_over_this_in_hse06_ev": 0.84, "unpaired_electrons": 2, "carriers": "some trapped elsewhere in the film"}], "unpaired_electrons_tried_in_either_method": [0, 2], "starts": {"HSE06": 3, "r²SCAN": 29}, "largest_force_ev_per_angstrom": 0.029, "relaxed_positions_of_atoms_that_moved_over_0.15_angstrom": {"Ga2": [2.49, 9.61, 6.52], "Ga9": [9.67, 0.54, 6.8], "Ga13": [6.95, 7.18, 3.42], "Ga15": [8.78, 8.56, 6.88], "In19": [1.58, 6.77, 3.42], "In29": [10.41, 2.99, 8.9], "O30": [6.65, 5.76, 9.97], "O32": [6.09, 5.89, 4.42], "O34": [2.89, 0.1, 7.98], "O36": [9.67, 6.97, 7.08], "O40": [5.62, 5.71, 7.16], "O48": [1.07, 6.53, 10.15], "O53": [9.24, 4.42, 9.97], "O54": [0.53, 5.95, 5.06], "O55": [8.63, 6.03, 7.43], "O63": [11.18, 3.9, 7.26], "O64": [6.08, 8.62, 4.07], "O66": [0.25, 1.13, 7.79], "O73": [1.63, 8.12, 1.73], "O77": [1.0, 8.8, 7.35], "O79": [2.62, 6.56, 7.13], "O84": [6.99, 8.25, 6.91], "O85": [6.16, 2.93, 3.55], "O86": [6.84, 7.26, 1.56], "O88": [0.99, 3.86, -0.06], "Zn92": [7.32, 9.91, 8.95], "Zn94": [0.4, 1.14, 0.87], "Zn95": [2.26, 5.2, 0.63], "Zn96": [8.39, 6.15, 0.52], "Zn99": [7.42, 3.97, 9.6], "Zn103": [0.22, 7.56, 6.06], "Zn104": [1.89, 7.35, 8.66]}}, {"charge": "−2", "unpaired_electrons": 1, "carriers": "on or beside the defect", "formation_energy_in_r2scan_ev": 9.11, "correction_included_in_hse06_ev": 1.05, "atoms_with_most_spin": [{"atom": "O48", "spin": 0.83, "from_where_the_vacancy_was_made_angstrom": 2.4, "bonds": "Ga at 1.88, Zn at 1.92 Å"}, {"atom": "O53", "spin": 0.1, "from_where_the_vacancy_was_made_angstrom": 2.1, "bonds": "Ga at 2.03, Zn at 2.06, In at 2.12, In at 2.29 Å"}], "other_minima": [{"uncorrected_energy_over_this_in_hse06_ev": -0.11, "unpaired_electrons": 1, "carriers": "some trapped elsewhere in the film"}, {"uncorrected_energy_over_this_in_hse06_ev": 0.56, "unpaired_electrons": 1}], "unpaired_electrons_tried_in_either_method": [1], "starts": {"HSE06": 4, "r²SCAN": 18}, "largest_force_ev_per_angstrom": 0.037, "relaxed_positions_of_atoms_that_moved_over_0.15_angstrom": {"Ga1": [0.01, 7.03, 0.75], "Ga2": [2.48, 9.43, 6.23], "Ga4": [5.63, 6.26, 0.88], "Ga9": [9.69, 0.44, 6.71], "Ga10": [1.82, 3.46, 3.59], "Ga14": [5.23, 2.13, 10.34], "Ga15": [8.72, 8.43, 6.83], "In17": [7.92, 2.23, 4.59], "In18": [4.78, 3.68, 6.96], "In19": [1.52, 6.88, 3.53], "In20": [4.53, 6.88, 5.94], "In21": [10.68, 3.93, 1.23], "In22": [4.81, 4.25, 3.71], "In23": [0.72, 10.31, 8.82], "In24": [3.09, 1.17, 1.31], "In25": [7.76, 5.18, 6.29], "In26": [1.87, 4.86, 6.67], "In27": [4.23, 10.03, 8.88], "In29": [9.92, 3.51, 8.8], "O31": [5.76, 8.68, 9.61], "O32": [6.44, 5.62, 4.52], "O33": [0.98, 1.0, 2.31], "O34": [2.85, -0.05, 7.85], "O35": [9.46, 7.61, 11.38], "O36": [9.33, 6.76, 6.62], "O37": [9.03, 4.21, 4.88], "O40": [5.8, 5.7, 7.27], "O41": [2.71, 5.03, 2.99], "O43": [3.88, 4.88, 5.45], "O44": [9.03, 9.8, 8.02], "O47": [3.03, 8.1, 4.55], "O48": [0.53, 7.21, 9.68], "O49": [0.06, 3.38, 3.16], "O52": [-0.13, 6.08, 2.41], "O53": [10.08, 5.19, 10.34], "O54": [0.77, 5.99, 5.26], "O55": [8.29, 4.58, 8.22], "O60": [5.73, 2.77, 8.66], "O63": [11.25, 3.89, 7.33], "O64": [5.68, 8.18, 4.45], "O66": [0.28, 0.89, 7.5], "O68": [9.54, 10.08, 2.52], "O70": [10.05, 2.33, -0.05], "O73": [1.6, 7.79, 1.57], "O74": [8.6, 2.01, 2.52], "O75": [1.48, 3.17, 5.38], "O76": [-0.5, 10.22, 10.5], "O77": [1.05, 8.67, 7.19], "O78": [1.81, 1.13, 10.19], "O79": [3.02, 6.38, 7.43], "O81": [2.83, 3.35, 7.92], "O83": [4.55, 8.66, 1.7], "O84": [6.91, 8.28, 7.04], "O87": [4.86, 0.51, 0.06], "O88": [1.37, 4.08, 0.35], "Zn90": [9.51, 5.49, 3.49], "Zn91": [2.18, 3.01, 9.68], "Zn93": [10.67, 3.32, 5.52], "Zn94": [0.26, 1.31, 0.51], "Zn95": [3.02, 4.78, 1.04], "Zn96": [8.5, 6.13, 0.42], "Zn97": [6.15, 7.11, 8.55], "Zn98": [6.24, 9.15, 0.82], "Zn99": [6.9, 4.17, 9.37], "Zn100": [1.17, 10.23, 3.32], "Zn101": [8.44, 1.39, 0.68], "Zn102": [10.41, 1.25, 3.16], "Zn103": [-0.07, 7.41, 6.19], "Zn104": [2.05, 7.47, 8.53]}}, {"charge": "−3", "unpaired_electrons": 0, "lowest_of_the_charges_tried_at_fermi_levels": "above 1.81 eV", "formation_energy_in_r2scan_ev": 9.69, "correction_included_in_hse06_ev": 1.88, "other_minima": [{"uncorrected_energy_over_this_in_hse06_ev": 0.07, "unpaired_electrons": 0}], "unpaired_electrons_tried_in_either_method": [0], "starts": {"HSE06": 2, "r²SCAN": 11}, "largest_force_ev_per_angstrom": 0.028, "relaxed_positions_of_atoms_that_moved_over_0.15_angstrom": {"Ga1": [-0.01, 7.27, 0.33], "Ga2": [2.48, 9.57, 6.36], "Ga4": [5.62, 6.26, 0.87], "Ga6": [9.28, 9.54, 11.56], "Ga8": [4.16, 9.02, 3.33], "Ga9": [9.73, 0.47, 6.71], "Ga10": [1.7, 3.04, 3.42], "Ga12": [3.19, 7.93, 0.57], "Ga14": [5.28, 2.09, 10.34], "Ga15": [8.79, 8.41, 6.87], "In20": [4.42, 6.84, 5.85], "In21": [10.65, 4.13, 1.23], "In23": [0.37, 10.19, 8.98], "In24": [3.22, 0.97, 1.3], "In25": [7.72, 5.23, 6.29], "In26": [1.85, 4.8, 6.56], "In29": [9.93, 3.53, 8.74], "O32": [6.34, 5.66, 4.55], "O33": [1.07, 1.28, 2.55], "O34": [2.85, -0.06, 7.91], "O35": [9.44, 7.78, 11.32], "O36": [9.38, 6.74, 6.56], "O38": [2.95, 8.7, 9.67], "O39": [5.14, -0.24, 4.22], "O40": [5.73, 5.73, 7.26], "O41": [2.63, 4.73, 2.93], "O43": [3.84, 4.79, 5.46], "O44": [9.14, 9.74, 8.1], "O45": [8.7, 7.34, 3.85], "O47": [3.14, 7.7, 4.23], "O48": [0.32, 8.12, 9.47], "O49": [-0.1, 3.48, 3.2], "O50": [3.48, 2.22, 3.18], "O52": [-0.28, 6.2, 2.39], "O53": [10.19, 5.35, 10.26], "O54": [0.69, 5.85, 5.14], "O55": [8.29, 4.59, 8.21], "O56": [7.76, 10.36, 0.33], "O60": [5.75, 2.77, 8.68], "O61": [3.91, 2.92, 0.37], "O63": [11.24, 3.81, 7.23], "O66": [0.29, 0.84, 7.57], "O68": [9.57, 10.15, 2.64], "O69": [3.9, 6.21, 0.26], "O70": [10.0, 2.53, -0.07], "O72": [2.81, 10.07, 2.37], "O73": [1.61, 7.46, 1.3], "O74": [8.51, 2.01, 2.52], "O75": [1.51, 3.0, 5.3], "O76": [-0.73, 10.7, 10.7], "O77": [1.02, 8.68, 6.95], "O78": [1.86, 0.97, 10.26], "O79": [2.84, 6.41, 7.36], "O80": [4.18, 1.88, 6.12], "O81": [2.81, 3.35, 7.93], "O83": [4.64, 8.43, 1.61], "O84": [6.97, 8.28, 7.01], "O87": [4.98, 0.45, 0.09], "O88": [1.33, 3.77, 0.41], "O89": [2.41, 0.06, 5.14], "Zn90": [9.5, 5.53, 3.51], "Zn93": [10.69, 3.4, 5.33], "Zn94": [0.41, 1.68, 0.62], "Zn95": [2.98, 4.66, 0.99], "Zn96": [8.47, 6.29, 0.57], "Zn97": [6.18, 7.1, 8.53], "Zn99": [6.95, 4.16, 9.44], "Zn100": [1.17, 10.27, 3.37], "Zn101": [8.5, 1.46, 0.63], "Zn103": [-0.02, 7.37, 6.03]}}]}